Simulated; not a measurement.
{"formula": "TaO(PO4)", "space_group": "Pnma", "property": "point defect", "of": {"defect": "Ta vacancy"}, "method": {"name": "r²SCAN supercell at one k-point, searched from several starting structures in PBEsol, corrected for its size, and set against HSE06's band edges", "program": "VASP 6.6.1, with our DFT code for the band edges and the permittivity, and pydefect 0.10.1 for the correction", "known_error": "This sort of defect wasn't checked systematically, but donors' levels deeper than 0.1 eV were 0.4 eV from measured ones on average, and anion vacancies' 0.6 eV; formation energies were 0.5 eV off for Schottky and Frenkel pairs, nearly all in halides, and a like calculation of neutral oxygen vacancies was 0.8 eV off."}, "notes": ["Charges from +3 to −5 were calculated, in a supercell of 112 atoms whose images lie 12.7 Å apart. There, at one mean-value k-point, away from Γ, VASP relaxed 80 defect structures with PBEsol, and then, with r²SCAN, the best at each charge that the defect held. A relaxation stops, often at its first step in the second functional, once it is predicted to gain under 4 meV more in the first or 8 meV in the second, and that gain is counted. One that runs out of steps may have up to 50 meV left. The size correction (after Kumagai and Oba) uses a static permittivity taken as 11 to 22 by axis. In our DFT code's perturbation theory with r²SCAN a polar vibration is imaginary, at 27i cm⁻¹, so the crystal has no static permittivity of its own, and that vibration is taken as real and very soft. Of two sites it is on the one that is lowest at a charge of −5, by 0.05 eV in PBEsol. Its other charges were started only there, and on another site its levels may differ.", "The remaining notes are on the crystal's structure and ground state.", "In a wide-gap oxide of Ti, V, Nb, Ta, Mo or W, the gap in r²SCAN is typically 0 to 15% below the measured edge of absorption, by our tests."], "caution": "Some of these results are doubtful; see the notes after them.", "structure": {"cell": {"a": 11.329, "b": 5.366, "c": 6.721}, "sites": [["Ta", "4c", 0.0625, 0.25, 0.1684], ["P", "4c", 0.346, 0.25, 0.9724], ["O", "4a", 0, 0, 0], ["O", "4c", 0.215, 0.25, 0.0295], ["O", "4c", 0.4186, 0.25, 0.1647], ["O", "8d", 0.1278, 0.5155, 0.3533]], "relaxed_in": "r²SCAN", "starting_structure": "a calculated one from the Materials Project"}, "values": {"host_band_gap_eV": 4.56, "stable_charges": [3, 2, 0, -1, -3, -5], "further_charges_may_be_stable": true, "transition_levels": [{"charges": "+3/+2", "above_valence_band_eV": 0.75, "below_conduction_band_eV": 3.81}, {"charges": "+2/0", "above_valence_band_eV": 1.32, "below_conduction_band_eV": 3.24}, {"charges": "0/-1", "above_valence_band_eV": 1.78, "below_conduction_band_eV": 2.78}, {"charges": "-1/-3", "above_valence_band_eV": 2.53, "below_conduction_band_eV": 2.03}, {"charges": "-3/-5", "above_valence_band_eV": 2.94, "below_conduction_band_eV": 1.62}], "formation_energy_with_fermi_level_at_valence_band_top_eV": {"+3": 5.41, "+2": 6.16, "+1": 7.5, "0": 8.8, "-1": 10.59, "-2": 13.59, "-3": 15.65, "-4": 18.86, "-5": 21.54}, "formation_energy_with_fermi_level_in_mid_gap_eV": 8.3, "growth_for_these_energies": {"favours_the_defect": "most", "chemical_potentials_from_elements_at_0_K_eV": {"Ta": -9.52}, "in_equilibrium_with": ["O₂ gas at 1000 K and 1 bar", "solid P₂O₅ from the Materials Project"]}, "opposite_growth": {"chemical_potentials_from_elements_at_0_K_eV": {"Ta": -2.11}, "in_equilibrium_with": ["solid Ta₉O₂₁(PO₄) from the Materials Project", "solid TaP₂ (structure by analogy)"], "adds_to_formation_energy_eV": 7.41}, "unpaired_electrons": {"+3": 0, "+2": 1, "0": 3, "-1": 2, "-3": 0, "-5": 0}, "capture_of_a_carrier": {"charge_before": -2, "captures": "electron", "zero_phonon_line_eV": 2.5, "relaxation_energy_eV": 0.86, "mean_phonon_energy_meV": 104, "huang_rhys_factor": null, "classical_barrier_to_nonradiative_capture_eV": 0.78, "emission_peak_if_radiative_eV": 1.64, "emission_width_at_300_K_eV": 0.72}}, "ground_state": {"method": "r²SCAN", "program": "our DFT code", "energy_above_hull_meV_per_atom": 0, "magnetic_order": "none"}, "notes_on_the_results": {"notes": ["By its imaginary polar vibration the perfect crystal would distort at 0 K, and these numbers are for the undistorted form.", "Aligned by the mean electrostatic potential, HSE06's valence-band top lies 0.76 eV below r²SCAN's, and its conduction-band bottom 0.27 eV above r²SCAN's, whose gap is 3.53 eV with the supercell's settings. These values leave out spin–orbit coupling, which narrows the ground state's gap by 0.06 eV. Unless it is said below, a deep level stays put while those edges move, so its depth changes by that edge's shift.", "The level (+2/0) takes more than one electron at once, but there the charge +1 lies 0.01 eV higher, so near that a negative U isn't shown. The level (−1/−3) takes more than one electron at once (negative U), and there the charge −2 lies 0.47 eV higher. The level (−3/−5) takes more than one electron at once (negative U), and there the charge −4 lies 0.27 eV higher.", "At a charge of −5, its 6 nearest O (at first 1.89 to 2.03 Å away) move by up to 0.3 Å outwards. At a charge of −3, its 6 nearest O (at first 1.89 to 2.03 Å away) move by up to 0.3 Å outwards, and two O have formed a bond of 1.39 Å. At a charge of −1, with two unpaired electrons and 93% of the atoms' spin on two O, one O atom nearby moves 1.3 Å, and then has 1 O at 1.22 Å. At a charge of 0, with three unpaired electrons and 61% of the atoms' spin on two O, one O atom nearby moves 1.3 Å, and then has 1 O at 1.21 Å. At a charge of +2, with one unpaired electron and 76% of the atoms' spin on four O, one O atom nearby moves 2.7 Å, into the empty site, and then has 1 O at 1.21 Å.", "At a charge of −2 the defect can capture an electron from the conduction-band bottom, which frees 2.50 eV. The atoms then move, by 2.6 amu^½ Å in mass-weighted distance, and give 0.86 eV to phonons, so the emission peaks at 1.64 eV. Of that relaxation, 0.41 eV is the correction for the cell's size, mostly for the ions' polarisation beyond it. The motion and its forces are only those within the cell. By the forces that set off that motion, the phonons' mean energy is 104 meV, and so the Huang–Rhys factor is 8.3. That makes the band 0.71 eV wide at half its height in the cold, and 0.72 eV at 300 K. The two states' parabolas cross 0.78 eV up, which is the classical barrier to capture without light. Any error in HSE06's gap passes into these energies. This capture is at the level (−2/−3), 2.06 eV above the valence-band top and 2.50 eV below the conduction-band bottom. That isn't among the levels above, since the state at a charge of −2 misses being stable by 0.47 eV where it comes nearest. In that state, with one unpaired electron and 63% of the atoms' spin on three O, its 6 nearest O (at first 1.89 to 2.03 Å away) move about 0.05 Å outwards, and two O have formed a bond of 1.39 Å. Stiff modes rule the phonons' mean energy, and far softer ones the atoms' motion, so that Huang–Rhys factor can't be trusted. In our tests in GaN, this method's emission peaks were 0.15 to 0.9 eV too low.", "At a charge of −3 or above, the vacancy's holes can bond the anions around it in many ways. So further starting structures brought those anions together, or moved one towards the empty site. The most promising new structures, if any, were also relaxed in r²SCAN, and count where it finds them clearly lower. A still lower one isn't ruled out. At a charge of −5 the correction for the cell's size is 3.3 eV. It takes the charge as a point, and hasn't been tested here at so high a charge, so what rests on that state is less sure than usual. Not every starting structure settled in the search for a distortion that traps a hole at a charge of −5, so a lower state at a charge of −4 may have been missed.", "These further numbers aren't settled. At a charge of −4 the search for a trapped hole found one that is bound by 2.99 eV, but without the hole that structure relaxes in PBEsol to 0.18 eV below the counted one at −5. The distortion that traps the hole costs 1.29 eV, so that its light would peak at 0.29 eV.", "O₂ is taken as no richer than at 1000 K and 1 bar, and all else is at 0 K. With the Fermi level less than 0.25 eV below the conduction-band bottom its energy is below zero, so it would form until it had pushed the Fermi level back.", "The size correction reaches 3.3 eV, so the energy at a charge of −4 and −5 is less sure. The level (+3/+2) lies inside r²SCAN's own valence band, and would leave the gap if it moved with that edge to HSE06's. Its structure at a charge of +3 isn't described here, and may differ by bonds that are broken or made. Each charge's spin was chosen at a k-point that splits degenerate levels, and in PBEsol unless another came close there, so a higher one may be the true one. Only the nearest neighbours are listed, so longer bonds may be left out. In such a compound of Ta, HSE06's gap may be too wide as well as too narrow, and the levels' depths err with it. The edges' error also passes into the formation energies of charged states, and of those with a shallow or localised carrier.", "The remaining notes are on the crystal's structure and ground state.", "The crystal's relaxation began in space group P2_1/m with 28 atoms in the primitive cell, and ended within 0.03 Å of the higher symmetry of space group Pnma."]}, "run_times": {"this_property": ["Our DFT code, r²SCAN single point (28 atoms, 24 k-points): 14 s on 4 vCPUs (AMD EPYC).", "Our DFT code, r²SCAN single point (28 atoms, 96 k-points): 12 s on 16 vCPUs (AMD EPYC).", "Our DFT code, HSE06 single point with band energies (28 atoms, 18 k-points, bands at 3 k-points): 1.9 min on 16 vCPUs (AMD EPYC).", "Our DFT code, r²SCAN single point with band energies (28 atoms, 64 k-points, bands at 4 k-points): 12 s on 16 vCPUs (AMD EPYC).", "Our DFT code, r²SCAN DFPT Γ-point phonons, permittivity and Born charges with their ground state (28 atoms, 24 k-points, 192-point k-mesh for the field's response in a reduced basis): 13 min on 16 vCPUs (AMD EPYC).", "pydefect, finite-size charge corrections, 102 runs: 2 to 6 s each on 4 vCPUs, summing to 4.1 min.", "Its runs, timed or not, include those on the perfect crystal, and any on an element, but not those behind its hull of competing phases."]}}